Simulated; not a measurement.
{"material": "amorphous Si₅₆B₄₄ oxynitride with 22% N", "nominal_atomic_percent": {"B": 16.9, "N": 13.55, "O": 48.04, "Si": 21.51}, "how_its_cells_were_made": "The learned potential PET-MAD-S 1.6 cooled 6 melts of about 100 atoms (starting temperature 4000 to 4500 K) at 110 to 120 K/ps, with its pressure corrected to DFT's, to 45% of their starting temperature, and then to 300 K in a few ps. VASP, in r²SCAN+rVV10 without spin, then relaxed each glass's atoms and volume at 0 K. Springs kept the hot anions from pairing. So fast a quench leaves more disorder than a real glass has, and the composition may really crystallise or unmix.", "cell": "Number 2 of 6. One cell's values scatter about the glass's.", "atoms_in_the_cell": {"B": 16, "N": 14, "O": 47, "Si": 22}, "structure": {"method": "A learned potential's quench, last relaxed in r²SCAN+rVV10 by our DFT code.", "cubic_cell_side_angstrom": 10.948, "positions_angstrom": {"B": [[9.64, 5.58, 4.43], [0.71, 8.81, 6.38], [1.0, 2.24, 1.46], [9.46, 10.05, 5.91], [7.02, 1.6, 0.61], [6.52, 4.54, 8.42], [10.88, 3.23, 10.37], [4.87, 6.65, 0.15], [5.58, 3.03, 10.05], [4.87, 10.94, 4.45], [1.46, 8.84, 0.11], [10.33, 0.19, 9.06], [1.54, 10.69, 1.94], [7.05, 5.75, 3.3], [3.29, 2.48, 9.82], [0.56, 3.09, 7.11]], "N": [[2.83, 1.11, 9.57], [4.06, 9.98, 5.14], [3.46, 7.92, 3.47], [1.81, 7.71, 1.04], [6.23, 6.19, 10.74], [6.2, 6.92, 3.73], [10.22, 8.86, 6.13], [8.26, 5.84, 4.1], [6.84, 2.72, 10.66], [4.4, 6.8, 1.48], [5.79, 10.44, 7.34], [1.84, 6.48, 8.84], [4.34, 7.04, 9.78], [0.15, 8.11, 10.35]], "O": [[8.08, 10.02, 5.96], [10.13, 6.2, 5.56], [6.04, 0.51, 4.91], [1.06, 8.5, 7.68], [6.04, 0.84, 1.17], [0.99, 3.38, 2.18], [9.44, 0.85, 8.28], [10.06, 0.34, 5.8], [8.31, 8.57, 3.65], [0.45, 4.42, 9.94], [2.02, 5.7, 2.77], [0.99, 4.34, 7.42], [9.96, 10.66, 10.26], [10.52, 4.85, 3.7], [6.83, 5.0, 2.19], [1.38, 1.1, 2.08], [4.46, 0.42, 3.22], [7.91, 7.49, 6.16], [6.24, 5.81, 7.98], [9.94, 6.96, 8.07], [8.35, 9.61, 1.16], [4.86, 10.1, 9.71], [2.94, 10.83, 7.31], [8.51, 4.83, 0.11], [8.14, 7.09, 1.39], [1.9, 10.04, 3.1], [2.55, 9.12, 9.92], [10.86, 5.71, 1.25], [0.64, 2.29, 0.13], [2.77, 3.64, 9.28], [8.31, 1.17, 0.75], [7.41, 10.56, 9.75], [7.77, 1.56, 6.53], [7.81, 4.14, 8.58], [1.43, 2.05, 7.29], [1.27, 10.12, 0.71], [3.73, 10.65, 0.91], [4.42, 2.56, 10.59], [5.49, 3.75, 8.88], [1.66, 8.89, 5.42], [10.35, 8.13, 2.08], [5.61, 9.24, 2.23], [9.64, 2.84, 9.97], [3.83, 8.43, 7.61], [6.63, 8.28, 8.84], [0.64, 10.89, 8.61], [10.22, 2.86, 6.67]], "Si": [[5.04, 10.74, 1.86], [8.23, 3.59, 10.06], [7.64, 7.38, 4.56], [2.72, 9.24, 4.24], [0.36, 7.49, 8.8], [5.05, 7.77, 2.78], [7.44, 5.75, 0.87], [1.92, 0.78, 8.15], [2.81, 7.0, 2.15], [1.63, 4.75, 8.87], [6.92, 0.19, 6.22], [6.23, 9.85, 8.91], [0.18, 7.27, 0.91], [8.77, 8.39, 2.1], [8.52, 10.7, 10.94], [9.5, 7.34, 6.54], [4.17, 9.88, 6.86], [0.63, 4.91, 2.49], [5.94, 6.86, 9.18], [3.08, 7.73, 8.92], [9.39, 1.47, 6.78], [3.44, 10.58, 10.28]]}}, "density": {"method": "The volume that VASP's r²SCAN+rVV10 gave after the learned potential's quench.", "known_error": "It was 4% from the measured density (root mean square) in 45 oxide glasses and dense films.", "g_per_cm3": 2.2}, "thermal_conductivity": {"method": "Calculated by the harmonic theory of Allen and Feldman, in r²SCAN+rVV10 without spin, by our plane-wave PAW DFT code. That relaxed the cell's atoms again at its volume, to 0.003 eV/Å, and found its force constants by perturbation theory, at 500 eV and Γ. They were interpolated to 4×4×4 wavevectors, with the long-ranged forces of the Born charges. A mode's diffusivity sums its couplings to the others by the heat flux, and we gave that sum's delta function a Gaussian's standard deviation of 1.9 meV, which is four spacings of the lower half of the modes. The modes have Bose–Einstein statistics, and the structure is frozen at every temperature. Anharmonicity, the long free paths of sound waves, any electrons' heat and a film's interfaces are left out.", "known_error": "It usually reads low, and it failed its check on films. For about 55 bulk oxide glasses at room temperature, it gave a median 0.8 of the measured value, and 0.65 to 1.1 for eight in ten. About a quarter of those were measured as diffusivities, which we multiplied by our own heat capacities. For 19 oxide and nitride films the median was 0.8 too, but that range was 0.5 to 1.6, and it predicted the changes between one laboratory's films no better than assuming none. In–Zn and In–Ga–Zn oxides read 0.45 to 0.75, and no oxide of Hf or Zr could be checked. Other temperatures are nearly unchecked, and the cold values can be much lower still, as Si₃N₄'s was at 100 K.", "at_300_k_w_per_m_k": 0.745, "along_x_y_and_z_at_300_k_w_per_m_k": [0.821, 0.762, 0.651], "by_temperature_w_per_m_k": {"100 K": 0.331, "150 K": 0.48, "200 K": 0.592, "250 K": 0.677, "300 K": 0.745, "400 K": 0.843, "500 K": 0.909, "600 K": 0.955}}, "dielectric_response": {"method": "Perturbation theory in r²SCAN+rVV10 by our DFT code, on a shifted 2×2×2 mesh, with the ions' part from the harmonic modes at Γ. One soft mode can dominate that part in a cell.", "known_error": "These weren't themselves checked against measurements. In 356 oxide cells both constants were a median 2% above those of a method in VASP, whose static constant erred by about 25% against measured oxides. That one was 1.6 to 1.8 times too high for five of nine films with much La or Zr, and only 0.4 to 0.6 of the four highest measured constants, those of Nb₂O₅, SrTa₂O₆, LaLuO₃ and a bismuth borate.", "electronic_dielectric_constant": 2.42, "static_dielectric_constant": 4.23, "mean_born_charges_e": {"B": 2.2, "N": -1.95, "O": -1.66, "Si": 3.18}}, "run_times": ["r²SCAN+rVV10 relaxation, perturbation theory with a field and Allen–Feldman sums in our DFT code (99 atoms): 388 s on 16 vCPUs (AMD EPYC)."]}